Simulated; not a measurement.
{"formula": "SrPbO3", "space_group": "Pnma", "property": "relaxed structure and ground state", "method": {"name": "r²SCAN", "program": "VASP 6.6.1", "in_general": "The crystal is relaxed with density functional theory in VASP, a plane-wave PAW code, using r²SCAN, a meta-GGA functional, with spin. DFT starts from a learned potential's guess (PET-MAD or PET-OMat) where that lies near the starting structure, and from the starting structure too where the guess goes far. A few collinear magnetic orders are tried wherever a moment survives, and the relaxation keeps the starting symmetry unless such an order lowers it. All this is at 0 K, for perfectly ordered crystals, without zero-point energy, spin–orbit coupling, a Hubbard U or long-range dispersion forces. VASP gives the energies, forces and stresses, and our own optimiser moves the atoms and the cell, with the stress corrected for the finite cutoff."}, "values": {"volume_Å3_per_atom": 14.79, "density_g_per_cm3": 7.7, "formation_energy_eV_per_atom": -1.929, "cohesive_energy_eV_per_atom": 4.53, "band_gap_eV": 1.0, "least_direct_gap_eV": 1.0, "magnetic_order": "none"}, "structure": {"cell": {"a": 6.019, "b": 8.361, "c": 5.879}, "sites": [["Sr", "4c", 0.0495, 0.25, 0.4872], ["Pb", "4a", 0, 0, 0], ["O", "4c", 0.4632, 0.25, 0.5979], ["O", "8d", 0.2046, 0.5516, 0.7014]], "relaxed_in": "r²SCAN", "starting_structure": "a measured one from the Crystallography Open Database", "before_relaxation": {"space_group": "Pnma", "cell": {"a": 5.964, "b": 8.32, "c": 5.86}, "sites": [["Sr", "4c", 0.0453, 0.25, 0.4879], ["Pb", "4a", 0, 0, 0], ["O", "4c", 0.4654, 0.25, 0.6129], ["O", "8d", 0.204, 0.553, 0.7046]]}}, "measured": ["Measured at an unlisted temperature: a = 5.964 Å, b = 8.320 Å and c = 5.860 Å (Zeitschrift für Naturforschung B 30, 277, 1975; COD 2002889). The relaxed volume is 1.8% larger. In the measured cell, the relaxed fractional coordinates put every atom within 0.09 Å of its measured place."], "notes_on_the_results": {"notes": ["Relaxed SrPbO₃: space group Pnma, 20 atoms in the primitive cell, 14.79 Å³ per atom, 7.70 g/cm³", "Neighbours: Sr has 8 O at 2.49 to 2.97 Å [1 more O at 3.48 Å]. Pb has 6 O (4 at 2.18 and 2 at 2.19 Å) [PbO₆ octahedron]. O1 has 2 Pb at 2.18 Å (147° apart) and 2 Sr at 2.49 and 2.57 Å. O2 has 2 Pb at 2.18 and 2.19 Å (149° apart) and 3 Sr (1 at 2.51, 1 at 2.79 and 1 at 2.97 Å). The shortest Sr–Pb distance is 3.42 Å.", "Formation energy: −1.929 eV per atom, from fcc Sr (space group Fm-3m, ferromagnetic in r²SCAN, unlike the real metal; the moments lower it by about 8 meV per atom), fcc Pb (space group Fm-3m) and O₂ molecules.", "Magnetism: no moments survive from a start with parallel spins.", "Band gap (r²SCAN): 1.00 eV, direct, at Γ."]}, "run_times": {"this_calculation": ["VASP, r²SCAN single point, 2 runs (20 atoms): 6.6 min (3×3×3 k-mesh, spin-polarised, light settings) and 8.1 min (72 k-points) on 4 vCPUs (AMD EPYC).", "The learned potential PET-OMat, finite-difference Hessian to precondition DFT's relaxation (20 atoms): 12 s on 4 vCPUs (AMD EPYC).", "VASP, r²SCAN relaxation (20 atoms, 36 k-points, 2 steps): 3.9 min on 16 vCPUs (Intel Xeon).", "VASP, r²SCAN single point with band energies (20 atoms, 72 k-points, bands at 121 k-points): 8.5 min on 16 vCPUs (AMD EPYC).", "Together these used 4.3 vCPU-hours."]}}